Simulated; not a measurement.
{"formula": "KTlGeS3", "space_group": "C2/m", "property": "effective masses", "method": {"name": "r²SCAN+rVV10 without spin–orbit coupling or phonons, as the bare bands' conductivity masses, averaged over each edge's carriers at 300 K", "program": "The DFT code and BoltzTraP2 26.3.1", "known_error": "In our tests against HSE06 with spin–orbit coupling, r²SCAN's mean masses were 8% off for the electrons of 12 semiconductors and 13% off for the holes of nine, which were mostly too light."}, "notes": ["A carrier's mass is the harmonic mean over directions.", "The distance to the next band is the least at one k-point, among the states within 0.1 eV of the edge.", "Spin–orbit coupling on its heavy atoms can change the masses markedly.", "Coordinates of k are in the reciprocal axes of the conventional cell.", "The remaining notes are on the crystal's structure and ground state.", "The gap in r²SCAN+rVV10 is typically 20 to 30% too narrow, by our tests."], "structure": {"cell": {"a": 12.674, "b": 6.643, "c": 9.235, "beta": 123.27}, "sites": [["K", "4i", 0.2, 0, 0.8241], ["Tl", "4i", 0.4009, 0, 0.6109], ["Ge", "4i", 0.1161, 0, 0.1879], ["S", "4g", 0, 0.2523, 0], ["S", "4i", 0.1063, 0, 0.4147], ["S", "4i", 0.3045, 0, 0.235]], "relaxed_in": "r²SCAN+rVV10", "starting_structure": "a calculated one, made by putting other elements into a structure from the Materials Project or the Crystallography Open Database and relaxing it with the learned potential PET-OMat"}, "values": {"electron_mass_mₑ": 1.1, "electron_masses_by_direction_mₑ": {"along b": 0.66, "at 2° from [10−1]": 1.0, "at 21° from the normal to the ab plane": 3.1}, "electron_density_of_states_mass_mₑ": 1.8, "effective_density_of_conduction_states_at_300_K_per_cm3": 5.8e+19, "conduction_bottom_at": "near k = (0.04, 0, −0.36)", "distance_to_the_next_conduction_band_eV": 0.91, "hole_mass_mₑ": 1.1, "hole_masses_by_direction_mₑ": {"along b": 0.51, "at 2° from [10−1]": 2.0, "at 22° from the normal to the ab plane": 4.4}, "hole_density_of_states_mass_mₑ": 2.7, "effective_density_of_valence_states_at_300_K_per_cm3": 1.1e+20, "valence_top_at": "zone-boundary point k = (0.5, 0.5, 0)", "distance_to_the_next_valence_band_eV": 0.18}, "ground_state": {"method": "r²SCAN+rVV10", "program": "dft", "energy_above_hull_meV_per_atom": 0, "magnetic_order": "none"}, "run_times": {"this_property": ["r²SCAN+rVV10 single point with band energies, 4 runs (12 atoms, 36 k-points): from 8 s (bands at 57 k-points) to 33 s (bands at 279 k-points) on 16 vCPUs, summing to 65 s.", "r²SCAN+rVV10 single point with band energies (12 atoms, 36 k-points, bands at 262 k-points): 3 s on one H100 GPU.", "r²SCAN+rVV10 single point with band energies (12 atoms, 36 k-points, bands at 1 k-point): 6 s on 4 vCPUs (AMD EPYC 9R45).", "BoltzTraP2, band interpolation and Boltzmann transport (12 atoms, 3 bands, 558 irreducible k-points): 6 s on 4 vCPUs (AMD EPYC).", "Together these used 18 vCPU-minutes and 3 s of an H100."]}}